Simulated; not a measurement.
{"formula": "Cs2ZnGe3S8", "space_group": "P2_1/c", "property": "relaxed structure and ground state", "method": {"name": "optB86b-vdW", "program": "VASP 6.6.1", "in_general": "The crystal is relaxed with density functional theory in VASP, a plane-wave PAW code, using optB86b-vdW, a nonlocal van der Waals functional, with spin. DFT starts from a learned potential's guess (PET-MAD or PET-OMat) where that lies near the starting structure, and from the starting structure too where the guess goes far. A few collinear magnetic orders are tried wherever a moment survives, and the relaxation keeps the starting symmetry unless such an order lowers it. All this is at 0 K, for perfectly ordered crystals, without zero-point energy, spin–orbit coupling or a Hubbard U. VASP gives the energies, forces and stresses, and our own optimiser moves the atoms and the cell, with the stress corrected for the finite cutoff."}, "structure": {"cell": {"a": 7.263, "b": 17.014, "c": 14.928, "beta": 124.91}, "sites": [["Cs", "4e", 0.1644, 0.0569, 0.3868], ["Cs", "4e", 0.2081, 0.6531, 0.4394], ["Zn", "4e", 0.203, 0.1472, 0.7392], ["Ge", "4e", 0.3049, 0.6479, 0.769], ["Ge", "4e", 0.4659, 0.0206, 0.1935], ["Ge", "4e", 0.471, 0.6832, 0.2055], ["S", "4e", 0.1909, 0.6461, 0.8774], ["S", "4e", 0.1528, 0.5442, 0.6475], ["S", "4e", 0.1528, 0.748, 0.1499], ["S", "4e", 0.3279, 0.0349, 0.852], ["S", "4e", 0.3195, 0.2352, 0.3405], ["S", "4e", 0.3517, 0.1421, 0.1178], ["S", "4e", 0.3499, 0.5611, 0.1293], ["S", "4e", 0.3263, 0.1503, 0.6256]], "relaxed_in": "optB86b-vdW", "starting_structure": "a calculated one from the Open Quantum Materials Database", "before_relaxation": {"space_group": "P2_1/c", "cell": {"a": 7.311, "b": 17.079, "c": 14.728, "beta": 116.02}, "sites": [["Cs", "4e", 0.1329, 0.0613, 0.3893], ["Cs", "4e", 0.2206, 0.6509, 0.4546], ["Zn", "4e", 0.2406, 0.1464, 0.743], ["Ge", "4e", 0.2767, 0.6491, 0.7772], ["Ge", "4e", 0.4628, 0.0204, 0.2021], ["Ge", "4e", 0.4766, 0.6847, 0.2061], ["S", "4e", 0.1095, 0.6475, 0.8701], ["S", "4e", 0.1696, 0.5441, 0.6673], ["S", "4e", 0.1764, 0.7418, 0.175], ["S", "4e", 0.3317, 0.0344, 0.8494], ["S", "4e", 0.3411, 0.2457, 0.3546], ["S", "4e", 0.3617, 0.1408, 0.1315], ["S", "4e", 0.3883, 0.5632, 0.1346], ["S", "4e", 0.3928, 0.149, 0.6312]]}}, "values": {"volume_Å3_per_atom": 27.01, "density_g_per_cm3": 3.54, "formation_energy_eV_per_atom": -0.781, "band_gap_eV": 1.95, "least_direct_gap_eV": 1.99, "magnetic_order": "none"}, "notes_on_the_results": {"notes": ["Relaxed Cs₂ZnGe₃S₈: space group P2_1/c, 56 atoms in the primitive cell, 27.01 Å³ per atom, 3.54 g/cm³", "Neighbours: Cs1 has 10 S at 3.44 to 4.21 Å, 1 Zn at 4.12 Å and 3 Ge (2 at 4.21 and 1 at 4.28 Å) [1 more S at 4.94 Å]. Cs2 has 10 S at 3.52 to 3.99 Å [1 more S at 4.41 Å]. Zn has 4 S (1 at 2.33, 2 at 2.35 and 1 at 2.36 Å) [ZnS₄ tetrahedron, angles 106 to 113°]. Ge1, Ge2 and Ge3 have 4 S at 2.18 to 2.31 Å [GeS₄ tetrahedron, angles 96 to 117°]. S1 has 1 Ge at 2.20 Å, 1 Zn at 2.35 Å (Ge–S–Zn 105°) and 3 Cs (1 at 3.47, 1 at 3.52 and 1 at 4.21 Å). S2 and S7 have 2 Ge at 2.25 to 2.31 Å (84 to 101° apart) and 3 Cs at 3.60 to 3.99 Å. S3 and S6 have 2 Ge at 2.25 to 2.30 Å (84 to 99° apart) and 2 Cs at 3.65 to 3.84 Å. S4 and S5 have 1 Ge at 2.18 Å, 1 Zn at 2.35 to 2.36 Å (Ge–S–Zn 100 to 102°) and 3 Cs at 3.44 to 3.97 Å. S8 has 1 Ge at 2.20 Å, 1 Zn at 2.33 Å (Ge–S–Zn 107°) and 1 Cs at 3.44 Å. The shortest Ge–Ge distance is 3.06 Å and Zn–Ge 3.49 Å.", "DFT ends in this structure both from the starting structure and from a learned potential's guess.", "Formation energy: −0.781 eV per atom, from bcc Cs (space group Im-3m), hcp Zn (space group P6_3/mmc), Ge (space group Fd-3m) and orthorhombic S₈ (space group Fddd).", "Magnetism: no moments survive from a start with parallel spins.", "Band gap (optB86b-vdW): 1.95 eV, indirect, from a point near k = (0.47, 0.05, −0.24) to Γ. The least direct gap is 1.99 eV, at Γ. Here k is in the reciprocal axes of the conventional cell."]}, "run_times": {"this_calculation": ["The learned potential PET-MAD, first guess at the structure, which DFT may not use (56 atoms): 15 s on 4 vCPUs (Intel Xeon).", "VASP, optB86b-vdW single point, 3 runs (56 atoms): from 8.4 min (4 k-points, spin-polarised, light settings) to 20 min (20 k-points) on 32 vCPUs, summing to 37 min.", "The learned potential PET-OMat, finite-difference Hessian to precondition DFT's relaxation, 3 runs (56 atoms): 18 to 25 s each on 4 vCPUs, summing to 62 s.", "VASP, optB86b-vdW relaxation, 3 runs (56 atoms): from 20 min (4 k-points, 3 steps) to 57 min (3 k-points, 14 steps) on 32 vCPUs, summing to 1.9 h.", "VASP, optB86b-vdW single point with band energies (56 atoms, 8 k-points, bands at 77 k-points): 70 min on 32 vCPUs (AMD EPYC).", "Together these used 118 vCPU-hours."]}}